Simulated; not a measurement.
{"formula": "CsMgVBr6", "space_group": "C2", "property": "relaxed structure and formation energy", "method": {"name": "r²SCAN+U+rVV10 (U = 1 eV on V)", "program": "dft", "known_error": "On oxides and halides with a U in our tests, it missed measured formation enthalpies by 0.03 eV per atom and volumes by 2% on average. Its competing phases and elements may have used any of our builds. Put on one zero, their energies agreed within 0.13 meV per atom in nine of ten, but about one magnetic run in fifty ended in another state."}, "notes": ["A learned potential took the relaxation's first steps, and DFT finished it. No distortion of lower symmetry was looked for, except any that an order of spins or orbitals brings, so the crystal may be unstable against one.", "The hull is built from a list of measured and predicted phases of these elements, in the same method. Most of those were relaxed by a learned potential and then loosely by DFT, which in a few left the potential's cell as it was.", "The energies of the metals with a U, and of O₂, F₂ and Cl₂, each have a shift that is fitted to measured formation enthalpies.", "A label such as Br1 counts that element's sites, in the structure's order.", "The crystal's structure is within 0.1 Å of space group P312.", "The formation energy is relative to bcc Cs, hcp Mg, V's fitted energy and solid Br₂.", "Our list of phases has no other structure of this formula, so none was compared.", "In our tests on five chlorides and bromides, the gap in r²SCAN with a U was up to 1.5 eV too narrow.", "r²SCAN+U+rVV10 can choose the wrong magnetic order, or give one to a crystal that really has none.", "With a U, an order of the d orbitals can distort a crystal far more than it really does."], "caution": "Some of these results are doubtful; see the notes after them.", "values": {"formation_energy_eV_per_atom": -1.477, "energy_above_hull_meV_per_atom": 54, "band_gap_eV": 1.4, "gap_is_direct": false, "least_direct_gap_eV": 1.44, "density_g_per_cm3": 3.6, "volume_Å3_per_atom": 35.25, "magnetic_order": "ferromagnetic", "kind_of_order_is_decided_in_this_method": false, "net_moment_μB_per_formula_unit": 2.0, "dimensions_of_bonding": 3, "is_polar": false, "nearest_neighbours_Å": {"V–Br": 2.54, "Mg–Br": 2.65, "Cs–Br": 3.56}, "neighbours": {"Cs": "6 Br (4 at 3.56 and 2 at 3.57 Å)", "Mg": "6 Br (4 at 2.65 and 2 at 2.66 Å) [MgBr₆ octahedron, angles 82 to 97°]", "V": "6 Br (2 at 2.54, 2 at 2.56 and 2 at 2.57 Å) [VBr₆ octahedron, angles 85 to 96°]", "Br1": "1 V at 2.56 Å, 1 Mg at 2.65 Å and 1 Cs at 3.56 Å", "Br2": "1 V at 2.54 Å, 1 Mg at 2.66 Å and 1 Cs at 3.57 Å", "Br3": "1 V at 2.57 Å, 1 Mg at 2.65 Å and 1 Cs at 3.56 Å"}, "shortest_distances_of_other_pairs_Å": {"Mg–V": 3.87}, "lowest_mixture_of_other_formulas": [{"formula": "Cs3V2Br9", "space_group": "P6_3/mmc", "share_of_atoms": 0.518, "formation_energy_eV_per_atom": -1.555, "structure_is_by_analogy": true}, {"formula": "MgBr2", "space_group": "P-3m1", "share_of_atoms": 0.333, "formation_energy_eV_per_atom": -1.71, "structure_is_from": "the Materials Project"}, {"formula": "VBr3", "space_group": "P-1", "share_of_atoms": 0.148, "formation_energy_eV_per_atom": -1.048, "structure_is_by_analogy": true}], "energy_above_that_mixture_meV_per_atom": 54}, "structure": {"cell": {"a": 6.708, "b": 11.632, "c": 8.132, "beta": 90.25}, "sites": [["Cs", "2a", 0, 0, 0], ["Mg", "2b", 0, 0.3331, 0.5], ["V", "2b", 0, 0.6675, 0.5], ["Br", "4c", 0.1295, 0.5052, 0.6852], ["Br", "4c", 0.1735, 0.8137, 0.683], ["Br", "4c", 0.1894, 0.1787, 0.6822]], "relaxed_in": "r²SCAN+U+rVV10 (U = 1 eV on V)", "before_relaxation": {"source": "a calculated one from the Alexandria database", "space_group": "P312", "cell": {"a": 6.855, "c": 8.233}, "sites": [["Cs", "1a", 0, 0, 0], ["Mg", "1d", "1/3", "2/3", 0.5], ["V", "1f", "2/3", "1/3", 0.5], ["Br", "6l", 0.3796, 0.014, 0.3187]]}}, "notes_on_the_results": {"notes": ["Another state ties with parallel spins, which are shown by convention.", "The lowest orders that were compared lie within 1 meV per magnetic atom of each other, so in this method the crystal would order only below about 10 K, if at all, unless other pairs of spins couple more strongly.", "The crystal's relaxation began in space group P312 with 9 atoms in the primitive cell, and didn't keep that symmetry.", "Through its 6 Br, Mg shares edges with 3 V. Through its 6 Br, V shares edges with 3 Mg. That count leaves out Cs.", "The magnetic order is undecided, since the lowest states are too close to rank with confidence.", "The gap depends on the order: in r²SCAN+U+rVV10 and on the same k-points, another state, with opposed spins and no net moment, has a gap that is 0.12 eV wider.", "Occupations of the d shells' natural orbitals, out of 1 for each spin, with U = 1 eV on V: V, majority 0.99 × 2, 0.32, 0.30, 0.14 and minority 0.24, 0.23, 0.08, 0.06 × 2.", "The electrons with a U may settle in several states, and this is the lowest that a search found in this cell. The orbitals with a U have less symmetry than the starting structure, and the atoms were free to follow.", "The band gap is indirect, from the zone-boundary point k = (0, 0, 0.5) to the zone-boundary point k = (0, 1, 0). Both edges of the gap belong to the majority spin. The least direct gap within one spin lies at the zone-boundary point k = (0, 1, 0). Here k is in the reciprocal axes of the conventional cell."]}, "run_times": {"relaxation_and_ground_state": ["The learned potential PET-OMat, first guess at the structure, which DFT may not use (9 atoms): 8 s on 4 vCPUs (Intel Xeon).", "r²SCAN+U+rVV10 single point (9 atoms, 48 k-points, spin-polarised): 80 s on 4 vCPUs (Intel Xeon).", "r²SCAN+U+rVV10 search for the lowest filling of the orbitals, 3 runs (9 atoms, 12 k-points, spin-polarised, light settings): 20 s to 4.0 min each on 4 vCPUs (Intel Xeon), summing to 8.2 min.", "r²SCAN+U+rVV10 single point, 18 runs: from 13 s (9 atoms, 3×3×3 k-mesh, light settings) to 63 s (9 atoms, 32 k-points, spin-polarised) on 4 vCPUs (Intel Xeon), summing to 10 min.", "r²SCAN+U+rVV10 single point, 2 runs (18 atoms, 12 k-points, spin-polarised, light settings): 14 to 19 s each on 16 vCPUs (Intel Xeon).", "r²SCAN+U+rVV10 relaxation, 6 runs (spin-polarised): from 10 s (9 atoms, 36 k-points, 2 steps) to 80 s (18 atoms, 72 k-points, 2 steps) on 16 vCPUs, summing to 3.8 min.", "r²SCAN+U+rVV10 single point with band energies, 2 runs (9 atoms, 144 k-points, spin-polarised): 34 s (bands at 77 k-points) and 46 s (bands at 21 k-points) on 16 vCPUs (Intel Xeon).", "Together these used 2.8 vCPU-hours."]}}